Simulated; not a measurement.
{"formula": "FeHfSbO6", "space_group": "P4_2nm", "property": "surface energy and band edges", "of": {"face": "(1 0 0)", "termination": "3 O, with FeHfSb at 0.92 Å beneath it as cut"}, "method": {"name": "r²SCAN+U (U = 2.5 eV on Fe) on a slab, with HSE06 for the band edges that are marked so", "program": "dft", "known_error": "Magnets with a gap are untested, and on ten faces of other crystals ionisation energies were on average 0.8 eV too low in r²SCAN and 0.4 eV off in HSE06, and up to 1.7 and 1.1 too low. No slab in those tests had a U."}, "notes": ["The slab was started in the crystal's magnetic order, and no other was tried at the face.", "The band edges are the crystal's own, and leave out the face's states in the gap.", "The moments are sizes, for each element's outermost atoms, however deep those lie. Each is within a sphere whose radius is about 0.4 of its atom's shortest bond, so a change in that bond at the face changes the value by that alone.", "The cut breaks 4.5 Fe–O (2.03 Å), 4.5 Hf–O (2.08 Å) and 4.5 Sb–O (1.99 Å) bonds per nm², for the two new faces together.", "With a U, the d or f electrons at a face may have several states, and no other was sought.", "The slab is bare and stoichiometric. A learned potential (PET-OMat) chose its cut and starting positions, from which r²SCAN+U relaxed it, with its middle held. A reconstruction may have been missed.", "The values leave out spin–orbit coupling.", "The remaining notes are on the crystal's structure and ground state.", "In our tests on oxides, the gap in r²SCAN with a U missed measured ones by 0.5 eV on average, and was about as often too wide as too narrow.", "r²SCAN+U can choose the wrong magnetic order, or give one to a crystal that really has none."], "values": {"surface_energy_J_per_m2": 1.37, "ionisation_energy_eV": 8.21, "electron_affinity_eV": 5.82, "ionisation_energy_hse06_eV": 9.03, "electron_affinity_hse06_eV": 5.61, "gap_at_face_eV": 2.02, "filled_surface_states_above_valence_top_eV": 0.37, "tensile_surface_stress_averaged_over_directions_N_per_m": 0.9, "outer_atoms_move_out_from_slab_middle_A": {"O": 0.07}, "moment_within_spheres_of_topmost_atoms_μB": {"Fe": 3.81}, "their_moment_within_spheres_in_the_crystal_μB": {"Fe": 4.06}}, "structure": {"cell": {"a": 4.722, "c": 9.38}, "sites": [["Fe", "2a", 0, 0, 0], ["Hf", "2a", 0, 0, 0.3309], ["Sb", "2a", 0, 0, 0.6662], ["O", "4c", 0.1892, 0.1892, 0.8293], ["O", "4c", 0.1957, 0.1957, 0.5063], ["O", "4c", 0.2018, 0.2018, 0.1645]], "relaxed_in": "r²SCAN+U (U = 2.5 eV on Fe)", "starting_structure": "a guess, made by putting other elements into another crystal's structure, and relaxing or resizing it with learned potentials", "slab": {"atoms": 108, "thickness_A": 28.3, "surface_cell": {"a": 4.72, "b": 9.38, "gamma": 90.0}}}, "ground_state": {"method": "r²SCAN+U", "program": "dft", "energy_above_hull_meV_per_atom": 25, "magnetic_order": "antiferromagnetic"}, "run_times": {"this_property": ["The learned potential PET-OMat, first guess at the structure, which DFT may not use (36 atoms): 17 s on 4 vCPUs (AMD EPYC).", "The learned potential PET-OMat, screening and relaxations of candidate slabs, 5 runs: from 7 s (at most 96 atoms) to 8.6 min (at most 193 atoms, 9 faces) on 16 vCPUs (AMD EPYC), summing to 16 min.", "r²SCAN+U relaxation in a fixed cell, 5 runs (spin-polarised, cell with vacuum): from 2.9 min (72 atoms, 8 k-points, 6 steps) to 11 min (108 atoms, 4 k-points, 11 steps) on 16 vCPUs, summing to 33 min.", "r²SCAN+U relaxation in a fixed cell (180 atoms, 9 k-points, spin-polarised, cell with vacuum, 15 steps): 47 min on 32 vCPUs (Intel Xeon).", "r²SCAN+U single point, 15 runs (spin-polarised): from 23 s (36 atoms, 72 k-points) to 12 min (180 atoms, 6 k-points, cell with vacuum) on 16 vCPUs, summing to 58 min.", "r²SCAN+U single point (180 atoms, 36 k-points, spin-polarised, cell with vacuum): 25 min on 32 vCPUs (Intel Xeon).", "r²SCAN+U single point with band energies, 4 runs (spin-polarised): from 25 s (36 atoms, 45 k-points, bands at 1 k-point) to 71 min (216 atoms, 6 k-points, bands at 14 k-points, cell with vacuum) on 16 vCPUs (Intel Xeon), summing to 2.1 h.", "HSE06 single point with band energies (36 atoms, 45 k-points, bands at 1 k-point, spin-polarised): 2.2 min on 32 vCPUs (Intel Xeon).", "HSE06 single point, 3 runs (spin-polarised, cell with vacuum): from 3.7 min (72 atoms, 6 k-points) to 26 min (108 atoms, 4 k-points) on 16 vCPUs, summing to 47 min.", "r²SCAN+U single point, with its SCF unconverged, 2 runs (180 atoms, 6 k-points, spin-polarised, cell with vacuum): 2.4 to 4.0 h each on 32 vCPUs (Intel Xeon).", "r²SCAN+U single point, out of memory (180 atoms, 6 k-points, spin-polarised, cell with vacuum): 38 s on 32 vCPUs (Intel Xeon).", "Together these used 316 vCPU-hours.", "These runs were for 4 cuts of its faces together."]}}